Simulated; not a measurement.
{"formula": "Ag2HgSnTe3S", "space_group": "Cm", "property": "self-trapping of a carrier as a small polaron", "of": {"carrier": "hole"}, "method": {"name": "r²SCAN+rVV10 supercell at one k-point, searched from several distortions in PBEsol, with the carrier's self-interaction avoided by taking its energy from an orbital of the distorted, neutral cell and its forces from a run with a twentieth of it", "program": "VASP 6.6.1, with our DFT code for the permittivities", "known_error": "In 34 cases in oxides and halides, of which only three were free holes, it agreed with measurement on whether a carrier traps itself."}, "notes": ["A starting distortion around a single atom was calculated for Te, Ag and S, and for no other element.", "Only a few of the crystal's bonds and sites were distorted, so a trap elsewhere isn't ruled out.", "The values leave out spin–orbit coupling.", "The remaining notes are on the crystal's structure and ground state.", "The ground state's two gaps alone don't show whether spin–orbit coupling has inverted the bands.", "r²SCAN+rVV10 puts Cu's and Ag's filled d levels too high, so such a compound's gap is typically 0.6 to 1.1 eV too narrow, and can close."], "structure": {"cell": {"a": 8.739, "b": 8.94, "c": 7.628, "beta": 124.69}, "sites": [["Ag", "4b", 0, 0.219, 0], ["Hg", "2a", 0.5279, 0, 0.4713], ["Sn", "2a", 0.0243, 0, 0.4622], ["Te", "2a", 0.6351, 0, 0.1879], ["Te", "4b", 0.1214, 0.2446, 0.7298], ["S", "2a", 0.1451, 0, 0.2423]], "relaxed_in": "r²SCAN+rVV10", "starting_structure": "a calculated one from the Open Quantum Materials Database"}, "values": {"trapping_energy_eV": 0.0}, "ground_state": {"method": "r²SCAN+rVV10", "program": "our DFT code", "energy_above_hull_meV_per_atom": 46, "magnetic_order": "none"}, "notes_on_the_results": {"notes": ["The supercell has 48 atoms, and its images lie 11.8 Å apart. In that cell, at one mean-value k-point, away from Γ, VASP relaxed six starting distortions with PBEsol, in which none bound the hole, and then the likeliest of them with r²SCAN+rVV10. In r²SCAN+rVV10, at that k-point, the undistorted cell's highest filled orbital is 63% on Te and 33% on Ag, counting only what lies within spheres about the atoms.", "No self-trapped hole was found. From the likeliest starting structure it spread too far to count as localised in both functionals, even when the forces that it exerts on the atoms were artificially increased. So the trapping energy is given as 0. A large polaron, wider than the cell, isn't ruled out."]}, "run_times": {"this_property": ["Our DFT code, r²SCAN single point, 2 runs (8 atoms): 10 s (36 k-points) and 34 s (144 k-points) on 4 vCPUs (Intel Xeon).", "Our DFT code, r²SCAN single point with band energies (8 atoms, 100 k-points, bands at 147 k-points): 38 s on 16 vCPUs (Intel Xeon).", "Our DFT code, r²SCAN single point with band energies, 3 runs (8 atoms, 100 k-points): from 17 s (bands at 15 k-points) to 20 s (bands at 20 k-points) on 4 vCPUs, summing to 56 s.", "Our DFT code, r²SCAN DFPT permittivity and Born charges with their ground state (8 atoms, 32 k-points): 2.2 min on 16 vCPUs (AMD EPYC).", "Our DFT code, r²SCAN DFPT Γ-point phonons with their ground state (8 atoms, 32 k-points): 12 min on 16 vCPUs (AMD EPYC)."]}}